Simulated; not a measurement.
{"formula": "YMgSn2", "space_group": "P4/mmm", "property": "Bader charges", "method": {"name": "r²SCAN, with Bader's analysis of the density", "program": "our DFT code", "known_error": "In our tests on over 100 crystals, our DFT code's and VASP's mean charges of an element differed by 0.01 e in the median, and by about 0.3 e at most, in perchlorates, where our DFT code's match a calculation with all the electrons."}, "notes": ["A Bader charge is not an oxidation state: in a salt it's usually smaller, and in an alloy it also counts how the atoms share the space.", "Our own script averages the atoms' charges, and gives any maximum of the density on a bond between two like atoms of a non-metal or metalloid to those atoms.", "Electrons between the atoms, as in an electride, count as an atom's unless the density has a maximum there.", "The values leave out spin–orbit coupling."], "values": {"mean_charges_e": {"Y": 1.46, "Mg": 1.38, "Sn": -1.42}, "mean_basin_volumes_Å3": {"Y": 17.4, "Mg": 8.5, "Sn": 36.3}}, "structure": {"cell": {"a": 4.76, "c": 4.348}, "sites": [["Y", "1a", 0, 0, 0], ["Mg", "1c", 0.5, 0.5, 0], ["Sn", "2e", 0, 0.5, 0.5]], "relaxed_in": "r²SCAN", "starting_structure": "a calculated one from the Alexandria database"}, "ground_state": {"method": "r²SCAN", "program": "our DFT code", "energy_above_hull_meV_per_atom": 53, "magnetic_order": "none"}, "notes_on_the_results": {"notes": ["The remaining notes are on the crystal's structure and ground state.", "The crystal lies 53 meV per atom above another structure of this formula, one from OQMD in space group I-42m."]}, "run_times": {"this_property": ["Our DFT code, r²SCAN single point with Bader charges (4 atoms, 2,178 k-points): 15 s on 4 vCPUs (AMD EPYC)."]}}